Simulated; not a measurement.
{"formula": "Sr3Se2S", "space_group": "P-3m1", "property": "surface energy and band edges", "of": {"face": "(1 0 -1 2)", "termination": "Sr3Se2S, with Sr3Se2S at 3.08 Å beneath it as cut"}, "method": {"name": "r²SCAN+rVV10 on a slab, with HSE06 for the band edges that are marked so", "program": "dft", "known_error": "In our tests on ten faces, ionisation energies were on average 0.4 eV off in HSE06 and 0.8 in r²SCAN, and up to 1.1 and 1.7 too low (MgO), and seven faces' affinities 0.3 and 0.4 eV off on average, and up to 0.9 and 1.2; the surface energy is untested."}, "notes": ["The cut breaks 7.0 Sr–Se (3.11 Å) and 3.5 Sr–S (3.04 Å) bonds per nm², for the two new faces together.", "The slab is bare and stoichiometric. A learned potential (PET-OMat) chose its cut and starting positions, from which r²SCAN+rVV10 relaxed it, with its middle held. A reconstruction may have been missed.", "The remaining notes are on the crystal's structure and ground state.", "The gap in r²SCAN+rVV10 is typically 20 to 30% too narrow, by our tests."], "structure": {"cell": {"a": 4.359, "c": 10.686}, "sites": [["Sr", "1a", 0, 0, 0], ["Sr", "2d", "1/3", "2/3", 0.3406], ["Se", "2d", "1/3", "2/3", 0.8297], ["S", "1b", 0, 0, 0.5]], "relaxed_in": "r²SCAN+rVV10", "starting_structure": "a calculated one from the Open Quantum Materials Database", "slab": {"atoms": 42, "thickness_A": 21.6, "surface_cell": {"a": 4.36, "b": 13.08, "gamma": 90.0}}}, "values": {"surface_energy_J_per_m2": 0.53, "ionisation_energy_eV": 4.76, "electron_affinity_eV": 2.15, "ionisation_energy_hse06_eV": 5.03, "electron_affinity_hse06_eV": 1.92, "gap_at_face_eV": 2.61, "tensile_surface_stress_averaged_over_directions_N_per_m": 0.8, "outer_atoms_move_out_from_slab_middle_A": {"Sr": -0.06, "Se": 0.05, "S": -0.06}}, "ground_state": {"method": "r²SCAN+rVV10", "program": "dft", "energy_above_hull_meV_per_atom": 5, "magnetic_order": "none"}, "run_times": {"this_property": ["The learned potential PET-OMat, first guess at the structure, which DFT may not use (6 atoms): 9 s on 4 vCPUs (AMD EPYC).", "The learned potential PET-OMat, screening and relaxations of candidate slabs, 3 runs (at most 128 atoms): from 34 s (1 face) to 96 s (14 faces) on 16 vCPUs (Intel Xeon), summing to 2.8 min.", "r²SCAN+rVV10 relaxation in a fixed cell, 10 runs (cell with vacuum): from 21 s (24 atoms, 8 k-points, 6 steps) to 60 s (72 atoms, 4 k-points, 4 steps) on 16 vCPUs (AMD EPYC), summing to 6.2 min.", "r²SCAN+rVV10 single point, 12 runs (cell with vacuum): from 12 s (24 atoms, 10 k-points) to 51 s (72 atoms, 6 k-points) on 16 vCPUs (AMD EPYC), summing to 4.9 min.", "r²SCAN+rVV10 single point, 6 runs: from 9 s (6 atoms, 80 k-points) to 22 s (24 atoms, 6 k-points, cell with vacuum) on 4 vCPUs (AMD EPYC), summing to 94 s.", "r²SCAN+rVV10 single point with band energies, 5 runs (cell with vacuum): from 37 s (36 atoms, 10 k-points, bands at 21 k-points) to 90 s (72 atoms, 6 k-points, bands at 17 k-points) on 16 vCPUs (AMD EPYC), summing to 5.0 min.", "r²SCAN+rVV10 single point with band energies, 2 runs (6 atoms, bands at 1 k-point): 5 s (50 k-points) and 6 s (81 k-points) on 4 vCPUs (AMD EPYC).", "HSE06 single point with band energies (6 atoms, 81 k-points, bands at 1 k-point): 8 s on 16 vCPUs (AMD EPYC).", "HSE06 single point, 5 runs (cell with vacuum): from 29 s (30 atoms, 3 k-points) to 2.1 min (48 atoms, 4 k-points) on 16 vCPUs, summing to 6.6 min.", "Together these used 7.0 vCPU-hours.", "These runs were for 5 cuts of its faces together."]}}